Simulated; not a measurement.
{"formula": "CaZnSb2", "space_group": "I4/mmm", "property": "relaxed structure and formation energy", "method": {"name": "r²SCAN+rVV10", "program": "dft"}, "notes": ["A learned potential took the relaxation's first steps, and DFT finished it. No distortion of lower symmetry was looked for, except any that an order of spins or orbitals brings, so the crystal may be unstable against one.", "The values with spin–orbit coupling rest on a further run, with no atom moved. All the others leave it out.", "The hull is built from a list of measured and predicted phases of these elements, in the same method. Most of those were relaxed by a learned potential and then loosely by DFT, which in a few left the potential's cell as it was.", "The states at the Fermi level are averaged over about 0.1 eV.", "A label such as Sb1 counts that element's sites, in the structure's order.", "The formation energy is relative to fcc Ca, hcp Zn and rhombohedral Sb."], "structure": {"cell": {"a": 4.295, "c": 21.971}, "sites": [["Ca", "4e", 0, 0, 0.1137], ["Zn", "4d", 0, 0.5, 0.25], ["Sb", "4c", 0, 0.5, 0], ["Sb", "4e", 0, 0, 0.328]], "relaxed_in": "r²SCAN+rVV10", "before_relaxation": {"source": "a calculated one, made by putting other elements into a structure from the Materials Project or the Crystallography Open Database and relaxing it with the learned potential PET-OMat", "space_group": "I4/mmm", "cell": {"a": 4.338, "c": 22.236}, "sites": [["Ca", "4e", 0, 0, 0.1145], ["Zn", "4d", 0, 0.5, 0.25], ["Sb", "4c", 0, 0.5, 0], ["Sb", "4e", 0, 0, 0.3291]]}}, "values": {"formation_energy_eV_per_atom": -0.611, "energy_above_hull_meV_per_atom": 22, "cohesive_energy_eV_per_atom": 2.98, "band_gap_eV": 0.0, "states_at_fermi_level_per_eV_per_atom": 0.13, "unenhanced_sommerfeld_coefficient_mJ_per_K2_per_mol_of_atoms": 0.32, "density_g_per_cm3": 5.72, "volume_Å3_per_atom": 25.34, "magnetic_order": "none", "formation_energy_with_spin_orbit_eV_per_atom": -0.611, "band_gap_with_spin_orbit_eV": 0.0, "states_at_fermi_level_with_spin_orbit_per_eV_per_atom": 0.13, "dimensions_of_bonding": 3, "is_polar": false, "nearest_neighbours_Å": {"Zn–Sb": 2.75, "Sb–Sb": 3.04, "Ca–Sb": 3.29}, "neighbours": {"Ca": "8 Sb (4 at 3.29 and 4 at 3.30 Å) and 4 Zn at 3.69 Å", "Zn": "4 Sb at 2.75 Å, 4 Zn at 3.04 Å and 4 Ca at 3.69 Å", "Sb1": "4 Sb at 3.04 Å and 4 Ca at 3.29 Å", "Sb2": "4 Zn at 2.75 Å and 4 Ca at 3.30 Å"}, "lowest_mixture_of_other_formulas": [{"formula": "Ca11Zn6Sb12", "space_group": "C2/m", "share_of_atoms": 0.453, "formation_energy_eV_per_atom": -0.919, "structure_is_by_analogy": true}, {"formula": "CaZn2Sb2", "space_group": "P-3m1", "share_of_atoms": 0.391, "formation_energy_eV_per_atom": -0.552, "structure_is_from": "the Materials Project"}, {"formula": "Sb", "share_of_atoms": 0.156}], "energy_above_that_mixture_meV_per_atom": 22}, "notes_on_the_results": {"notes": ["Another structure of this formula, one built by analogy in space group Pnma, lies 5 meV per atom below the crystal, which counts as a tie, and has nearly the same volume.", "No moments survive from a start with parallel spins.", "It has no gap, as the valence and conduction bands overlap, by at least 0.32 eV.", "With spin–orbit coupling it has no gap, as the valence and conduction bands overlap by at least 0.23 eV. Without it there is none, as they overlap by at least 0.32 eV. The two overlaps come from different k-points, so a change in them needn't all be the coupling's."], "on_the_method": {"known_error": "On compounds with a large volume per atom in our tests, it missed measured formation enthalpies by 0.06 eV per atom and volumes by 1.7% on average. Its competing phases and elements may have used any of our builds. Put on one zero, their energies agreed within 0.13 meV per atom in nine of ten, but about one magnetic run in fifty ended in another state."}}, "run_times": {"relaxation_and_ground_state": ["r²SCAN+rVV10 single point, 4 runs (8 atoms): from 8 s (243 k-points, light settings) to 14 s (512 k-points) on 4 vCPUs (AMD EPYC), summing to 43 s.", "r²SCAN+rVV10 relaxation (8 atoms, 243 k-points, 6 steps): 11 s on 16 vCPUs (AMD EPYC).", "r²SCAN+rVV10 single point with band energies, 2 runs (8 atoms, 243 k-points): 7 s (bands at 127 k-points) and 13 s (bands at 349 k-points) on 16 vCPUs (AMD EPYC).", "r²SCAN+rVV10 single point with band energies, 2 runs (8 atoms, 243 k-points): 17 s (bands at 46 k-points) and 17 s (bands at 55 k-points) on 4 vCPUs (AMD EPYC).", "r²SCAN+rVV10 single point with density of states (8 atoms, 147 k-points, 1,176-point k-mesh for the density of states): 7 s on 16 vCPUs (AMD EPYC).", "r²SCAN+rVV10+SOC single point with density of states (8 atoms, 147 k-points, 1,176-point k-mesh for the density of states): 86 s on 16 vCPUs (AMD EPYC).", "r²SCAN+rVV10+SOC single point with band energies (8 atoms, 147 k-points, bands at 11 k-points): 11 s on 16 vCPUs (AMD EPYC).", "Together these used 41 vCPU-minutes."]}}